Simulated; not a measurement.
{"formula": "BeZnSn2As4", "space_group": "I-42m", "property": "infrared spectrum", "method": {"name": "r²SCAN, from the harmonic vibrations at Γ and the Born charges", "program": "dft", "known_error": "In our tests of r²SCAN on 200 measured infrared and Raman lines of 41 crystals, half of the frequencies were within 1.6% and nine in ten within 7%, soft ones worst, but no intensity was compared with a measurement."}, "notes": ["By symmetry, the optical modes are 2A1 + 2B1, seen in Raman spectra alone; 4B2 + 6E, seen in both Raman and infrared spectra; and A2, seen in neither.", "Only a few kinds of bond are examined in naming a mode's motion, so it may also stretch others.", "The lines are at their harmonic, transverse frequencies. Stability away from Γ wasn't calculated. Intensities are areas, averaged over directions and for a mole of the formula as it's written. A relative one has the largest as 100, and is null where symmetry forbids the line. Brackets give the direction of the field that is absorbed. Only the main shares of the kinetic energy are given.", "The values leave out spin–orbit coupling.", "The remaining notes are on the crystal's structure and ground state.", "With spin–orbit coupling a gap in r²SCAN is usually too narrow, so it needn't be nearer the real one than the gap without."], "caution": "Some of these results are doubtful; see the notes after them.", "values": {"infrared_active_lines": 10, "strongest_line_cm-1": 482, "its_intensity_km_per_mol": 458, "total_intensity_km_per_mol": 1451, "highest_polar_longitudinal_frequency_cm-1": 487, "lines": [{"frequency_cm-1": 75, "symmetry": "E (⊥ c)", "relative_intensity": 1, "raman_active": true, "kinetic_energy": "As 44%, Zn 29%, Sn 26%"}, {"frequency_cm-1": 84, "symmetry": "B1", "relative_intensity": null, "raman_active": true, "kinetic_energy": "Sn 70%, As 30%"}, {"frequency_cm-1": 109, "symmetry": "E (⊥ c)", "relative_intensity": 4, "raman_active": true, "kinetic_energy": "Sn 55%, As 43%"}, {"frequency_cm-1": 110, "symmetry": "B2 (∥ c)", "relative_intensity": 3, "raman_active": true, "kinetic_energy": "Zn 62%, As 31%"}, {"frequency_cm-1": 185, "symmetry": "A1", "relative_intensity": null, "raman_active": true, "kinetic_energy": "As 100%"}, {"frequency_cm-1": 189, "symmetry": "A2", "relative_intensity": null, "raman_active": false, "kinetic_energy": "As 100%"}, {"frequency_cm-1": 195, "symmetry": "E (⊥ c)", "relative_intensity": 17, "raman_active": true, "kinetic_energy": "As 35%, Sn 34%, Zn 29%"}, {"frequency_cm-1": 207, "symmetry": "A1", "relative_intensity": null, "raman_active": true, "kinetic_energy": "As 100%"}, {"frequency_cm-1": 210, "symmetry": "B2 (∥ c)", "relative_intensity": 4, "raman_active": true, "kinetic_energy": "As 70%, Zn 27%"}, {"frequency_cm-1": 223, "symmetry": "E (⊥ c)", "relative_intensity": 4, "raman_active": true, "kinetic_energy": "As 59%, Zn 27%"}, {"frequency_cm-1": 226, "symmetry": "E (⊥ c)", "relative_intensity": 90, "raman_active": true, "kinetic_energy": "As 64%, Sn 33%"}, {"frequency_cm-1": 238, "symmetry": "B2 (∥ c)", "relative_intensity": 53, "raman_active": true, "kinetic_energy": "Sn 56%, As 43%"}, {"frequency_cm-1": 244, "symmetry": "B1", "relative_intensity": null, "raman_active": true, "kinetic_energy": "As 70%, Sn 30%"}, {"frequency_cm-1": 443, "symmetry": "B2 (∥ c)", "relative_intensity": 41, "raman_active": true, "kinetic_energy": "Be 93%", "motion": "stretches Be–As"}, {"frequency_cm-1": 482, "symmetry": "E (⊥ c)", "relative_intensity": 100, "raman_active": true, "kinetic_energy": "Be 93%", "motion": "stretches Be–As"}]}, "structure": {"cell": {"a": 5.781, "c": 11.359}, "sites": [["Be", "2a", 0, 0, 0], ["Zn", "2b", 0, 0, 0.5], ["Sn", "4d", 0, 0.5, 0.25], ["As", "8i", 0.2364, 0.2364, 0.1066]], "relaxed_in": "r²SCAN", "starting_structure": "a calculated one from the Alexandria database"}, "ground_state": {"method": "r²SCAN", "program": "dft", "energy_above_hull_meV_per_atom": 4, "magnetic_order": "none"}, "notes_on_the_results": {"notes": ["The second strongest line, at 226 cm⁻¹, is 90% as strong as the strongest, so a small error could make them change places.", "The Born charges, as means over directions and each element's atoms, are 1.17 for Be, 1.74 for Zn, 2.40 for Sn and −1.93 for As.", "The remaining notes are on the crystal's structure and ground state.", "In r²SCAN, a gap as narrow as this crystal's is often half the real one, or less."]}, "run_times": {"this_property": ["r²SCAN DFPT Γ-point phonons, permittivity and Born charges with their ground state (8 atoms, 200 k-points, further k-points of its own for the field's response): 1.7 min on 16 vCPUs (AMD EPYC)."]}}